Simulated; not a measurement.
{"formula": "BaZnPuO5", "space_group": "C2/c", "property": "effective masses", "method": {"name": "r²SCAN without spin–orbit coupling or phonons, as the bare bands' conductivity masses, averaged over each edge's carriers at 300 K", "program": "The DFT code and BoltzTraP2 26.3.1"}, "notes": ["A carrier's mass is the harmonic mean over directions.", "The distance to the next band is the least at one k-point, among the states within 0.1 eV of the edge.", "The masses are averaged over magnetic domains.", "The moments are held in their order, which a real crystal may have lost at 300 K. Another order, even of nearly the same energy, can halve or double a heavy mass.", "In reality an actinide's 5f bands are much changed by spin–orbit coupling and by correlation, which are left out, so the figures for any edge that is made of them are only a rough guide.", "The remaining notes are on the crystal's structure and ground state.", "A partly filled 5f shell has several states in r²SCAN, and a calculation can end in one that is up to 0.1 eV per atom above the lowest, with another gap and another ranking of the magnetic orders.", "r²SCAN puts the filled 5f levels of plutonium too high and the empty ones too low, so the real gap may be much wider than r²SCAN's, as it was by 1.5 to 2 eV in our tests of three dioxides.", "With spin–orbit coupling a gap in r²SCAN is usually too narrow, so it needn't be nearer the real one than the gap without.", "r²SCAN can choose the wrong magnetic order, or give one to a crystal that really has none."], "caution": "Some of these results are doubtful; see the notes after them.", "structure": {"cell": {"a": 7.257, "b": 9.767, "c": 8.013, "beta": 114.47}, "sites": [["Ba", "4e", 0, 0.33, 0.25], ["Zn", "4e", 0, 0.6939, 0.25], ["Pu", "4a", 0, 0, 0], ["O", "4e", 0, 0.0629, 0.25], ["O", "8f", 0.0925, 0.1979, 0.5955], ["O", "8f", 0.2093, 0.4414, 0.903]], "relaxed_in": "r²SCAN", "starting_structure": "a calculated one from the Alexandria database"}, "values": {"electron_mass_mₑ": 8.5, "electron_masses_by_direction_mₑ": {"at 2° from c": 4.1, "along b": 13, "at 2° from the normal to the bc plane": 28}, "electron_density_of_states_mass_mₑ": 7.1, "effective_density_of_conduction_states_at_300_K_per_cm3": 4.8e+20, "distance_to_the_next_conduction_band_of_its_spin_eV": 0.0, "hole_mass_mₑ": 17, "hole_masses_by_direction_mₑ": {"along b": 12, "at 7° from [10−1]": 17, "along [101]": 34}, "hole_density_of_states_mass_mₑ": 10, "effective_density_of_valence_states_at_300_K_per_cm3": 8.5e+20, "distance_to_the_next_valence_band_of_its_spin_eV": 0.02}, "ground_state": {"method": "r²SCAN", "program": "dft", "energy_above_hull_meV_per_atom": 97, "magnetic_order": "antiferromagnetic"}, "notes_on_the_results": {"notes": ["HSE06 puts a band edge in another valley, so the masses may differ from these.", "The gap of these bands, 0.86 eV, is well under HSE06's, 2.47, so their edges may be other states than the real ones, or have other shapes.", "The magnetic cell is twice as large as the crystal's primitive cell. That folds the bands, so the next band can be the same one, brought from another wavevector.", "The remaining notes are on the crystal's structure and ground state.", "The ground state's moments on plutonium are the spins alone, without the orbital moments that spin–orbit coupling brings. The real moments on plutonium, and their order, may be quite different, or they may vanish.", "The ground state's band edges weren't searched for again with spin–orbit coupling, so its gap with that may be too wide."], "on_the_method": {"known_error": "We have no test on magnets or on bands as narrow as its electrons' and holes', whose masses depend strongly on the functional, and whose real carriers often hop as small polarons."}}, "run_times": {"this_property": ["r²SCAN single point with band energies, 4 runs (32 atoms, 90 k-points, spin-polarised): from 4.4 min (bands at 53 k-points) to 10 min (bands at 291 k-points) on 16 vCPUs (Intel Xeon), summing to 30 min.", "BoltzTraP2, band interpolation and Boltzmann transport (32 atoms, 12 bands, 304 irreducible k-points): 4 s on 4 vCPUs (AMD EPYC).", "Together these used 8.0 vCPU-hours."]}}